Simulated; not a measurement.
{"series": "Ions by the loss of OMe from Ti(OMe)3X, in the gas", "what_changes": "the ligand X", "about": "These values are gathered from the members' own records, and the series may have further members that aren't given here. A pair of members is compared in the methods that have both. The methods disagree on it if two put it in opposite orders, each by more than any stated margin, and it's otherwise too close to tell if one is within that margin. Signs are counted likewise. A percentage is null where the mean size is within the margin. Agreement between methods doesn't show that they're right.", "quantities": [{"quantity": "the threshold at 0 K of dissociative attachment, with the electron on what is lost, in eV", "methods_and_checks": ["A threshold is the least energy that an electron has to bring for the parts at rest, with no barrier or resonance calculated, and a negative one means that the step gives out energy. Single points in PySCF, in a triple-zeta basis with diffuse functions (quadruple zeta for CCSD(T)), on ωB97X-D3(BJ) structures, with a shared spin–orbit shift and, unless the value is vertical, zero-point energy. A member may never have been made. Each ion has the lowest form that any start reached. Other isomers weren't searched for, and may lie lower. Thresholds of attachment aren't checked against measurements."], "members": [{"member": "e⁻ + TiCp(OMe)3 → TiCp(OMe)2 + OCH3⁻ (X = Cp)", "ωB97M-V": 1.89, "PBE0-D3(BJ)": 1.98, "r²SCAN-D4": 2.25, "B2GP-PLYP-D3(BJ)": 2.25}, {"member": "e⁻ + Ti(C5Me5)(OMe)3 → Ti(C5Me5)(OMe)2 + OCH3⁻ (X = C5Me5, pentamethylcyclopentadienyl)", "ωB97M-V": 2.04, "PBE0-D3(BJ)": 2.08, "r²SCAN-D4": 2.34, "B2GP-PLYP-D3(BJ)": 2.4}, {"member": "e⁻ + Ti(iPr)(OMe)3 → Ti(iPr)(OMe)2 + OCH3⁻ (X = iPr, isopropyl)", "ωB97M-V": 2.84, "PBE0-D3(BJ)": 2.9, "r²SCAN-D4": 3.1, "B2GP-PLYP-D3(BJ)": 3.13}, {"member": "e⁻ + Ti(tBu)(OMe)3 → Ti(tBu)(OMe)2 + OCH3⁻ (X = tBu, tert-butyl)", "note": "Ti(tBu)(OMe)2 has 1 further Ti–C contact at a bonding distance (2.47 Å) and 1 further Ti–H contact at a bonding distance (2.14 Å).", "ωB97M-V": 2.88, "PBE0-D3(BJ)": 2.91, "r²SCAN-D4": 3.09, "B2GP-PLYP-D3(BJ)": 3.19}, {"member": "e⁻ + Ti(CF3)(OMe)3 → Ti(CF3)(OMe)2 + OCH3⁻ (X = CF3, trifluoromethyl)", "note": "Ti(CF3)(OMe)2 has 1 further Ti–F contact at a bonding distance (2.12 Å).", "ωB97M-V": 2.49, "PBE0-D3(BJ)": 2.64, "r²SCAN-D4": 2.81, "B2GP-PLYP-D3(BJ)": 2.82}, {"member": "e⁻ + Ti(vinyl)(OMe)3 → Ti(vinyl)(OMe)2 + OCH3⁻ (X = vinyl, vinyl)", "ωB97M-V": 2.64, "PBE0-D3(BJ)": 2.73, "r²SCAN-D4": 2.95, "B2GP-PLYP-D3(BJ)": 2.93}, {"member": "e⁻ + TiPh(OMe)3 → TiPh(OMe)2 + OCH3⁻ (X = Ph)", "ωB97M-V": 2.65, "PBE0-D3(BJ)": 2.74, "r²SCAN-D4": 2.96, "B2GP-PLYP-D3(BJ)": 2.95}, {"member": "e⁻ + Ti(SiH3)(OMe)3 → Ti(SiH3)(OMe)2 + OCH3⁻ (X = SiH3, silyl)", "ωB97M-V": 2.73, "PBE0-D3(BJ)": 2.82, "r²SCAN-D4": 3.05, "B2GP-PLYP-D3(BJ)": 3.05}, {"member": "e⁻ + Ti(SiMe3)(OMe)3 → Ti(SiMe3)(OMe)2 + OCH3⁻ (X = SiMe3, trimethylsilyl)", "ωB97M-V": 2.87, "PBE0-D3(BJ)": 2.94, "r²SCAN-D4": 3.15, "B2GP-PLYP-D3(BJ)": 3.17}, {"member": "e⁻ + TiCl(OMe)3 → TiCl(OMe)2 + OCH3⁻ (X = Cl)", "ωB97M-V": 2.34, "PBE0-D3(BJ)": 2.45, "r²SCAN-D4": 2.7, "B2GP-PLYP-D3(BJ)": 2.66}, {"member": "e⁻ + Ti(NCO)(OMe)3 → Ti(NCO)(OMe)2 + OCH3⁻ (X = NCO, isocyanato)", "ωB97M-V": 2.39, "PBE0-D3(BJ)": 2.49, "r²SCAN-D4": 2.73, "B2GP-PLYP-D3(BJ)": 2.69}, {"member": "e⁻ + Ti(NHMe)(OMe)3 → Ti(NHMe)(OMe)2 + OCH3⁻ (X = NHMe, methylamido)", "ωB97M-V": 2.43, "PBE0-D3(BJ)": 2.52, "r²SCAN-D4": 2.71, "B2GP-PLYP-D3(BJ)": 2.72}, {"member": "e⁻ + Ti(NHtBu)(OMe)3 → Ti(NHtBu)(OMe)2 + OCH3⁻ (X = NHtBu, tert-butylamido)", "ωB97M-V": 2.45, "PBE0-D3(BJ)": 2.53, "r²SCAN-D4": 2.72, "B2GP-PLYP-D3(BJ)": 2.74}, {"member": "e⁻ + Ti(OMe)4 → Ti(OMe)3 + OCH3⁻ (X = OMe, methoxo)", "ωB97M-V": 2.35, "PBE0-D3(BJ)": 2.43, "r²SCAN-D4": 2.66, "B2GP-PLYP-D3(BJ)": 2.62, "CCSD(T)": 2.62}, {"member": "e⁻ + Ti(OMe)3(OSiMe3) → Ti(OMe)2(OSiMe3) + OCH3⁻ (X = OSiMe3, trimethylsiloxo)", "ωB97M-V": 2.42, "PBE0-D3(BJ)": 2.51, "r²SCAN-D4": 2.72, "B2GP-PLYP-D3(BJ)": 2.71}, {"member": "e⁻ + Ti(OMe)3(SMe) → Ti(OMe)2(SMe) + OCH3⁻ (X = SMe, methanethiolato)", "ωB97M-V": 2.43, "PBE0-D3(BJ)": 2.53, "r²SCAN-D4": 2.76, "B2GP-PLYP-D3(BJ)": 2.77}], "agreement": {"margin": 0.05, "all methods": {"on_each_member's_sign": {"agree": 16, "disagree": 0}, "on_each_pair's_order": {"agree": 95, "disagree": 0, "too_close_to_tell": 25}}, "PBE0-D3(BJ) against ωB97M-V": {"on_each_member's_sign": {"agree": 16, "disagree": 0}, "on_each_pair's_order": {"agree": 102, "disagree": 0, "too_close_to_tell": 18}, "mean_difference": 0.085, "mean_absolute_difference_as_percent_of_the_mean_size": 3.4, "mean_absolute_difference_in_changes_between_members_as_percent_of_their_mean_size": 9.4}, "r²SCAN-D4 against ωB97M-V": {"on_each_member's_sign": {"agree": 16, "disagree": 0}, "on_each_pair's_order": {"agree": 95, "disagree": 0, "too_close_to_tell": 25}, "mean_difference": 0.304, "mean_absolute_difference_as_percent_of_the_mean_size": 12.2, "mean_absolute_difference_in_changes_between_members_as_percent_of_their_mean_size": 13.7}, "B2GP-PLYP-D3(BJ) against ωB97M-V": {"on_each_member's_sign": {"agree": 16, "disagree": 0}, "on_each_pair's_order": {"agree": 100, "disagree": 0, "too_close_to_tell": 20}, "mean_difference": 0.31, "mean_absolute_difference_as_percent_of_the_mean_size": 12.4, "mean_absolute_difference_in_changes_between_members_as_percent_of_their_mean_size": 9.4}}}, {"quantity": "the threshold at 0 K of dissociative ionisation, in eV", "methods_and_checks": ["A threshold is the least energy that an electron has to bring for the parts at rest, with no barrier or resonance calculated, and a negative one means that the step gives out energy. Single points in PySCF, in a triple-zeta basis with diffuse functions (quadruple zeta for CCSD(T)), on ωB97X-D3(BJ) structures, with a shared spin–orbit shift and, unless the value is vertical, zero-point energy. A member may never have been made. Each ion has the lowest form that any start reached. Other isomers weren't searched for, and may lie lower. The check that follows covers only the members that are marked as within it. On 16 measured thresholds of dissociative ionisation (of halomethanes, three hydrides and three carbonyls), ωB97M-V is off by a mean of 0.25 eV (2.1%), which passes the limit of 3% that was set beforehand, as do its trends."], "members": [{"member": "e⁻ + TiCp(OMe)3 → TiCp(OMe)2⁺ + OCH3 + 2 e⁻ (X = Cp)", "ωB97M-V": 9.87, "PBE0-D3(BJ)": 9.73, "r²SCAN-D4": 9.84, "B2GP-PLYP-D3(BJ)": 9.88}, {"member": "e⁻ + Ti(C5Me5)(OMe)3 → Ti(C5Me5)(OMe)2⁺ + OCH3 + 2 e⁻ (X = C5Me5, pentamethylcyclopentadienyl)", "ωB97M-V": 9.53, "PBE0-D3(BJ)": 9.31, "r²SCAN-D4": 9.44, "B2GP-PLYP-D3(BJ)": 9.52}, {"member": "e⁻ + Ti(iPr)(OMe)3 → Ti(iPr)(OMe)2⁺ (rearranged) + OCH3 + 2 e⁻ (X = iPr, isopropyl)", "note": "Ti(iPr)(OMe)2⁺ has 1 new Ti–C contact at a bonding distance (2.38 Å) and 1 new Ti–H contact at a bonding distance (2.03 Å). So this value isn't comparable with an intact ion's.", "ωB97M-V": 10.41, "PBE0-D3(BJ)": 10.26, "r²SCAN-D4": 10.28, "B2GP-PLYP-D3(BJ)": 10.45}, {"member": "e⁻ + Ti(tBu)(OMe)3 → Ti(tBu)(OMe)2⁺ + OCH3 + 2 e⁻ (X = tBu, tert-butyl)", "ωB97M-V": 10.38, "PBE0-D3(BJ)": 10.22, "r²SCAN-D4": 10.24, "B2GP-PLYP-D3(BJ)": 10.42}, {"member": "e⁻ + Ti(CF3)(OMe)3 → Ti(CF3)(OMe)2⁺ (rearranged) + OCH3 + 2 e⁻ (X = CF3, trifluoromethyl)", "note": "Ti(CF3)(OMe)2⁺ has 1 stretched or broken C–F bond (3.15 Å). So this value isn't comparable with an intact ion's.", "ωB97M-V": 10.11, "PBE0-D3(BJ)": 10.11, "r²SCAN-D4": 10.02, "B2GP-PLYP-D3(BJ)": 10.11}, {"member": "e⁻ + Ti(vinyl)(OMe)3 → Ti(vinyl)(OMe)2⁺ (rearranged) + OCH3 + 2 e⁻ (X = vinyl, vinyl)", "note": "Ti(vinyl)(OMe)2⁺ has 1 new Ti–C contact at a bonding distance (2.33 Å) and 1 new Ti–H contact at a bonding distance (2.09 Å). So this value isn't comparable with an intact ion's.", "ωB97M-V": 10.56, "PBE0-D3(BJ)": 10.45, "r²SCAN-D4": 10.43, "B2GP-PLYP-D3(BJ)": 10.6}, {"member": "e⁻ + TiPh(OMe)3 → TiPh(OMe)2⁺ (rearranged) + OCH3 + 2 e⁻ (X = Ph)", "note": "TiPh(OMe)2⁺ has 1 new Ti–C contact at a bonding distance (2.34 Å) and 1 new Ti–H contact at a bonding distance (2.15 Å). So this value isn't comparable with an intact ion's.", "ωB97M-V": 10.58, "PBE0-D3(BJ)": 10.42, "r²SCAN-D4": 10.39, "B2GP-PLYP-D3(BJ)": 10.59}, {"member": "e⁻ + Ti(SiH3)(OMe)3 → Ti(SiH3)(OMe)2⁺ (rearranged) + OCH3 + 2 e⁻ (X = SiH3, silyl)", "note": "Ti(SiH3)(OMe)2⁺ has 1 new Ti–H contact at a bonding distance (2.18 Å) and 1 new Si–O contact at a bonding distance (1.68 Å). So this value isn't comparable with an intact ion's. The methods disagree on the spin of Ti(SiH3)(OMe)2⁺: the singlet is lower in r²SCAN-D4 and B2GP-PLYP-D3(BJ), by up to 0.29 eV. The relaxed Ti(SiH3)(OMe)2⁺ is taken as the triplet in every method.", "ωB97M-V": 10.82, "PBE0-D3(BJ)": 10.95, "r²SCAN-D4": 11.25, "B2GP-PLYP-D3(BJ)": 11.2}, {"member": "e⁻ + Ti(SiMe3)(OMe)3 → Ti(SiMe3)(OMe)2⁺ (rearranged) + OCH3 + 2 e⁻ (X = SiMe3, trimethylsilyl)", "note": "Ti(SiMe3)(OMe)2⁺ has 1 new Ti–C contact at a bonding distance (2.23 Å). So this value isn't comparable with an intact ion's.", "ωB97M-V": 10.3, "PBE0-D3(BJ)": 10.18, "r²SCAN-D4": 10.15, "B2GP-PLYP-D3(BJ)": 10.35}, {"member": "e⁻ + TiCl(OMe)3 → TiCl(OMe)2⁺ + OCH3 + 2 e⁻ (X = Cl)", "ωB97M-V": 11.32, "PBE0-D3(BJ)": 11.18, "r²SCAN-D4": 11.18, "B2GP-PLYP-D3(BJ)": 11.31}, {"member": "e⁻ + Ti(NCO)(OMe)3 → Ti(NCO)(OMe)2⁺ + OCH3 + 2 e⁻ (X = NCO, isocyanato)", "ωB97M-V": 11.22, "PBE0-D3(BJ)": 11.07, "r²SCAN-D4": 11.06, "B2GP-PLYP-D3(BJ)": 11.22}, {"member": "e⁻ + Ti(NHMe)(OMe)3 → Ti(NHMe)(OMe)2⁺ + OCH3 + 2 e⁻ (X = NHMe, methylamido)", "ωB97M-V": 10.33, "PBE0-D3(BJ)": 10.2, "r²SCAN-D4": 10.21, "B2GP-PLYP-D3(BJ)": 10.31}, {"member": "e⁻ + Ti(NHtBu)(OMe)3 → Ti(NHtBu)(OMe)2⁺ + OCH3 + 2 e⁻ (X = NHtBu, tert-butylamido)", "ωB97M-V": 10.27, "PBE0-D3(BJ)": 10.11, "r²SCAN-D4": 10.14, "B2GP-PLYP-D3(BJ)": 10.23}, {"member": "e⁻ + Ti(OMe)4 → Ti(OMe)3⁺ + OCH3 + 2 e⁻ (X = OMe, methoxo)", "ωB97M-V": 10.58, "PBE0-D3(BJ)": 10.44, "r²SCAN-D4": 10.45, "B2GP-PLYP-D3(BJ)": 10.55, "CCSD(T)": 10.72}, {"member": "e⁻ + Ti(OMe)3(OSiMe3) → Ti(OMe)2(OSiMe3)⁺ + OCH3 + 2 e⁻ (X = OSiMe3, trimethylsiloxo)", "ωB97M-V": 10.59, "PBE0-D3(BJ)": 10.43, "r²SCAN-D4": 10.45, "B2GP-PLYP-D3(BJ)": 10.59}, {"member": "e⁻ + Ti(OMe)3(SMe) → Ti(OMe)2(SMe)⁺ + OCH3 + 2 e⁻ (X = SMe, methanethiolato)", "ωB97M-V": 10.79, "PBE0-D3(BJ)": 10.62, "r²SCAN-D4": 10.61, "B2GP-PLYP-D3(BJ)": 10.73}], "agreement": {"margin": 0.05, "all methods": {"on_each_member's_sign": {"agree": 16, "disagree": 0}, "on_each_pair's_order": {"agree": 105, "disagree": 2, "too_close_to_tell": 13}}, "PBE0-D3(BJ) against ωB97M-V": {"on_each_member's_sign": {"agree": 16, "disagree": 0}, "on_each_pair's_order": {"agree": 107, "disagree": 0, "too_close_to_tell": 13}, "mean_difference": -0.124, "mean_absolute_difference_as_percent_of_the_mean_size": 1.3, "mean_absolute_difference_in_changes_between_members_as_percent_of_their_mean_size": 14.3}, "r²SCAN-D4 against ωB97M-V": {"on_each_member's_sign": {"agree": 16, "disagree": 0}, "on_each_pair's_order": {"agree": 107, "disagree": 2, "too_close_to_tell": 11}, "mean_difference": -0.095, "mean_absolute_difference_as_percent_of_the_mean_size": 1.4, "mean_absolute_difference_in_changes_between_members_as_percent_of_their_mean_size": 21.0}, "B2GP-PLYP-D3(BJ) against ωB97M-V": {"on_each_member's_sign": {"agree": 16, "disagree": 0}, "on_each_pair's_order": {"agree": 108, "disagree": 0, "too_close_to_tell": 12}, "mean_difference": 0.025, "mean_absolute_difference_as_percent_of_the_mean_size": 0.4, "mean_absolute_difference_in_changes_between_members_as_percent_of_their_mean_size": 15.7}}}, {"quantity": "the threshold at 0 K of dissociative attachment, with the electron on what remains, in eV", "methods_and_checks": ["A threshold is the least energy that an electron has to bring for the parts at rest, with no barrier or resonance calculated, and a negative one means that the step gives out energy. Single points in PySCF, in a triple-zeta basis with diffuse functions (quadruple zeta for CCSD(T)), on ωB97X-D3(BJ) structures, with a shared spin–orbit shift and, unless the value is vertical, zero-point energy. A member may never have been made. Each ion has the lowest form that any start reached. Other isomers weren't searched for, and may lie lower. Thresholds of attachment aren't checked against measurements."], "members": [{"member": "e⁻ + TiCp(OMe)3 → TiCp(OMe)2⁻ + OCH3 (X = Cp)", "note": "The methods disagree on the spin of TiCp(OMe)2⁻: the triplet is lower in PBE0-D3(BJ) and r²SCAN-D4, by up to 0.11 eV. The relaxed TiCp(OMe)2⁻ is taken as the singlet in every method.", "ωB97M-V": 3.39, "PBE0-D3(BJ)": 3.52, "r²SCAN-D4": 3.73, "B2GP-PLYP-D3(BJ)": 3.91}, {"member": "e⁻ + Ti(C5Me5)(OMe)3 → Ti(C5Me5)(OMe)2⁻ + OCH3 (X = C5Me5, pentamethylcyclopentadienyl)", "note": "The methods disagree on the spin of Ti(C5Me5)(OMe)2⁻: the triplet is lower in PBE0-D3(BJ), by up to 0.03 eV. The relaxed Ti(C5Me5)(OMe)2⁻ is taken as the singlet in every method.", "ωB97M-V": 3.55, "PBE0-D3(BJ)": 3.62, "r²SCAN-D4": 3.77, "B2GP-PLYP-D3(BJ)": 4.0}, {"member": "e⁻ + Ti(iPr)(OMe)3 → Ti(iPr)(OMe)2⁻ + OCH3 (X = iPr, isopropyl)", "note": "The methods disagree on the spin of Ti(iPr)(OMe)2⁻: the singlet is lower in r²SCAN-D4, by up to 0.02 eV. The relaxed Ti(iPr)(OMe)2⁻ is taken as the triplet in every method.", "ωB97M-V": 4.07, "PBE0-D3(BJ)": 4.04, "r²SCAN-D4": 4.32, "B2GP-PLYP-D3(BJ)": 4.51}, {"member": "e⁻ + Ti(tBu)(OMe)3 → Ti(tBu)(OMe)2⁻ (rearranged) + OCH3 (X = tBu, tert-butyl)", "note": "Ti(tBu)(OMe)2⁻ has 1 stretched or broken Ti–H bond (3.23 Å). So this value isn't comparable with an intact ion's. The singlet of Ti(tBu)(OMe)2⁻ lies too close to its triplet to be sure of its spin.", "ωB97M-V": 4.03, "PBE0-D3(BJ)": 3.99, "r²SCAN-D4": 4.27, "B2GP-PLYP-D3(BJ)": 4.47}, {"member": "e⁻ + Ti(CF3)(OMe)3 → Ti(CF3)(OMe)2⁻ (rearranged) + OCH3 (X = CF3, trifluoromethyl)", "note": "Ti(CF3)(OMe)2⁻ has 1 stretched or broken C–F bond (3.15 Å). So this value isn't comparable with an intact ion's. In ωB97M-V, Ti(CF3)(OMe)2⁻ is a mixture of spins (⟨S²⟩ is 0.38, against 0.00 for a pure singlet), and no energy is corrected for that.", "ωB97M-V": 1.53, "PBE0-D3(BJ)": 1.52, "r²SCAN-D4": 1.49, "B2GP-PLYP-D3(BJ)": 2.0}, {"member": "e⁻ + Ti(vinyl)(OMe)3 → Ti(vinyl)(OMe)2⁻ + OCH3 (X = vinyl, vinyl)", "note": "The singlet of Ti(vinyl)(OMe)2⁻ lies too close to its triplet to be sure of its spin.", "ωB97M-V": 3.72, "PBE0-D3(BJ)": 3.69, "r²SCAN-D4": 3.93, "B2GP-PLYP-D3(BJ)": 4.19}, {"member": "e⁻ + TiPh(OMe)3 → TiPh(OMe)2⁻ + OCH3 (X = Ph)", "ωB97M-V": 3.57, "PBE0-D3(BJ)": 3.54, "r²SCAN-D4": 3.78, "B2GP-PLYP-D3(BJ)": 4.05}, {"member": "e⁻ + Ti(SiH3)(OMe)3 → Ti(SiH3)(OMe)2⁻ + OCH3 (X = SiH3, silyl)", "ωB97M-V": 3.26, "PBE0-D3(BJ)": 3.28, "r²SCAN-D4": 3.58, "B2GP-PLYP-D3(BJ)": 3.82}, {"member": "e⁻ + Ti(SiMe3)(OMe)3 → Ti(SiMe3)(OMe)2⁻ + OCH3 (X = SiMe3, trimethylsilyl)", "ωB97M-V": 3.58, "PBE0-D3(BJ)": 3.6, "r²SCAN-D4": 3.84, "B2GP-PLYP-D3(BJ)": 4.1}, {"member": "e⁻ + TiCl(OMe)3 → TiCl(OMe)2⁻ + OCH3 (X = Cl)", "note": "The methods disagree on the spin of TiCl(OMe)2⁻: in CCSD(T) the singlet, at the neutral's structure, is 0.08 eV below the relaxed triplet that is given, in electronic energy. The singlet of TiCl(OMe)2⁻ lies too close to its triplet to be sure of its spin.", "ωB97M-V": 3.18, "PBE0-D3(BJ)": 3.25, "r²SCAN-D4": 3.64, "B2GP-PLYP-D3(BJ)": 3.7}, {"member": "e⁻ + Ti(NCO)(OMe)3 → Ti(NCO)(OMe)2⁻ + OCH3 (X = NCO, isocyanato)", "note": "The singlet of Ti(NCO)(OMe)2⁻ lies too close to its triplet to be sure of its spin.", "ωB97M-V": 3.13, "PBE0-D3(BJ)": 3.18, "r²SCAN-D4": 3.57, "B2GP-PLYP-D3(BJ)": 3.6}, {"member": "e⁻ + Ti(NHtBu)(OMe)3 → Ti(NHtBu)(OMe)2⁻ + OCH3 (X = NHtBu, tert-butylamido)", "note": "The methods disagree on the spin of Ti(NHtBu)(OMe)2⁻: the triplet is lower in PBE0-D3(BJ), by up to 0.04 eV. The relaxed Ti(NHtBu)(OMe)2⁻ is taken as the singlet in every method.", "ωB97M-V": 3.89, "PBE0-D3(BJ)": 4.03, "r²SCAN-D4": 4.17, "B2GP-PLYP-D3(BJ)": 4.3}, {"member": "e⁻ + Ti(OMe)4 → Ti(OMe)3⁻ + OCH3 (X = OMe, methoxo)", "ωB97M-V": 3.75, "PBE0-D3(BJ)": 3.9, "r²SCAN-D4": 4.09, "B2GP-PLYP-D3(BJ)": 4.15, "CCSD(T)": 4.04}, {"member": "e⁻ + Ti(OMe)3(OSiMe3) → Ti(OMe)2(OSiMe3)⁻ + OCH3 (X = OSiMe3, trimethylsiloxo)", "ωB97M-V": 3.58, "PBE0-D3(BJ)": 3.8, "r²SCAN-D4": 4.0, "B2GP-PLYP-D3(BJ)": 4.03}, {"member": "e⁻ + Ti(OMe)3(SMe) → Ti(OMe)2(SMe)⁻ + OCH3 (X = SMe, methanethiolato)", "ωB97M-V": 3.35, "PBE0-D3(BJ)": 3.39, "r²SCAN-D4": 3.73, "B2GP-PLYP-D3(BJ)": 3.9}], "agreement": {"margin": 0.05, "all methods": {"on_each_member's_sign": {"agree": 15, "disagree": 0}, "on_each_pair's_order": {"agree": 85, "disagree": 3, "too_close_to_tell": 17}}, "PBE0-D3(BJ) against ωB97M-V": {"on_each_member's_sign": {"agree": 15, "disagree": 0}, "on_each_pair's_order": {"agree": 90, "disagree": 1, "too_close_to_tell": 14}, "mean_difference": 0.0513, "mean_absolute_difference_as_percent_of_the_mean_size": 2.0, "mean_absolute_difference_in_changes_between_members_as_percent_of_their_mean_size": 15.8}, "r²SCAN-D4 against ωB97M-V": {"on_each_member's_sign": {"agree": 15, "disagree": 0}, "on_each_pair's_order": {"agree": 88, "disagree": 2, "too_close_to_tell": 15}, "mean_difference": 0.289, "mean_absolute_difference_as_percent_of_the_mean_size": 8.5, "mean_absolute_difference_in_changes_between_members_as_percent_of_their_mean_size": 23.5}, "B2GP-PLYP-D3(BJ) against ωB97M-V": {"on_each_member's_sign": {"agree": 15, "disagree": 0}, "on_each_pair's_order": {"agree": 94, "disagree": 0, "too_close_to_tell": 11}, "mean_difference": 0.477, "mean_absolute_difference_as_percent_of_the_mean_size": 13.9, "mean_absolute_difference_in_changes_between_members_as_percent_of_their_mean_size": 9.8}}}]}